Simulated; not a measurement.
{"material": "amorphous Y₀.₇Hf₀.₃O₁N₀.₄₃ on 4H-SiC", "family": "amorphous insulators on GaN and silicon carbide", "design": {"channel": "4H-SiC", "host": "Y", "guest": "Hf", "share": 0.3, "nitrogen": 0.3}, "what": "one periodic stack of amorphous Y₀.₇Hf₀.₃O₁N₀.₄₃ and 4H-SiC(0001), with two interfaces", "formula": "Hf12Y28C120H24N20O48Si120", "method": "Quenched from the melt with the learned potential PET-MAD, and partly relaxed in r²SCAN with the channel's inner planes held. The barriers use this stack's line-up, HSE06 edges for the channel, and dielectric-dependent PBE0 edges for the vibrating glass. The channel is two mirrored halves, whose backs are capped with hydrogen and face each other across a gap.", "check_against_measurements": {"summary": "Barriers for holes were compared with 18 photoemission values from three groups, mostly of simple oxides on GaN. A change of insulator within one group's values was 0.63 eV off, against 1.03 eV for predicting no change, but among the metal oxides alone it was hardly better than predicting no change. Barriers for electrons failed the same check (1.6 eV off, no better than no change), and oxynitrides, the interface's own dipole and the other properties are unchecked.", "properties": {"barrier for holes": {"bar": "missed, with an error in a change of 0.63 eV, where 0.5 was allowed and predicting no change gives 1.03", "least_change_taken_as_resolved": "0.65 eV"}}, "failed": {"barrier for electrons": "an error in a change of 1.63 eV, against a bar of 0.50 and 1.60 for predicting no change"}}, "known_limit": "Against 12 measured cases on GaN and SiC, ten of this method's conduction edges were within about 0.8 eV, as often high as low. MgO's was about 3 eV too low, and that of an oxide of Al and Ti 1.5 eV too high. So a change in the barrier for electrons between insulators was no better than predicting none.", "caveats": ["By our own rule, a cell is partly crystallised if its cations' strongest Bragg peak is over half a perfect crystal's. Glassy ones have 0.15 to 0.4 of it, and some lie between.", "The hybrid's gaps of these glasses can miss those of real films by about 2 eV either way. Silica's is 9.9 eV against a measured 8.9 (Afanas'ev and Stesmans, 2000), and MgO's barriers on GaN are 2.3 eV for holes and 0.1 for electrons, against a measured 1.2 and 2.8 (Supardan and colleagues, 2019)."], "quench_ps": 13.8, "partly_crystallised": false, "strongest_bragg_peak_of_the_cations": 0.461, "barriers_ev": {"electrons": -0.735, "holes": 1.534}, "r2scan_gap_at_one_k_point_ev": 1.763, "largest_force_left_ev_angstrom": 0.417, "structure_from_learned_potential": {"lattice_angstrom": [[9.228, 5.328, 0.0], [-9.228, 5.328, 0.0], [0.0, 0.0, 45.993]], "sites_fractional": [["Si", 0.0037, 0.5042, 0.5971], ["Si", 0.1722, 0.8392, 0.5982], ["Si", 0.0022, 0.0046, 0.5974], ["Si", 0.1668, 0.337, 0.5958], ["Si", 0.3384, 0.6753, 0.5945], ["Si", 0.3372, 0.1724, 0.5965], ["Si", 0.4986, 0.5035, 0.5953], ["Si", 0.6688, 0.8371, 0.597], ["Si", 0.5112, 0.0123, 0.5947], ["Si", 0.6701, 0.3388, 0.5959], ["Si", 0.8341, 0.6665, 0.5998], ["Si", 0.8362, 0.171, 0.5941], ["C", 0.1693, 0.6721, 0.5827], ["C", 0.3377, 0.005, 0.5829], ["C", 0.1683, 0.1704, 0.5828], ["C", 0.3326, 0.5037, 0.582], ["C", 0.5059, 0.8407, 0.5819], ["C", 0.5016, 0.3378, 0.5822], ["C", 0.6692, 0.6696, 0.5835], ["C", 0.8355, 0.0026, 0.5825], ["C", 0.6734, 0.175, 0.5807], ["C", 0.8376, 0.5056, 0.5831], ["C", 0.0016, 0.8356, 0.5845], ["C", 0.0026, 0.3376, 0.5821], ["Si", 0.1665, 0.6678, 0.5415], ["Si", 0.3336, 0.0005, 0.5416], ["Si", 0.1667, 0.167, 0.5415], ["Si", 0.3328, 0.5002, 0.541], ["Si", 0.5013, 0.8346, 0.541], ["Si", 0.5002, 0.3339, 0.5413], ["Si", 0.6678, 0.6672, 0.5418], ["Si", 0.8335, 0.9998, 0.5413], ["Si", 0.6678, 0.1682, 0.5405], ["Si", 0.8343, 0.5017, 0.5419], ["Si", 0.9999, 0.8331, 0.5424], ["Si", 0.0004, 0.3343, 0.541], ["C", 0.1667, 0.5, 0.5275], ["C", 0.3333, 0.8333, 0.5275], ["C", 0.1667, 1.0, 0.5275], ["C", 0.3333, 0.3333, 0.5275], ["C", 0.5, 0.6667, 0.5275], ["C", 0.5, 0.1667, 0.5275], ["C", 0.6667, 0.5, 0.5275], ["C", 0.8333, 0.8333, 0.5275], ["C", 0.6667, 1.0, 0.5275], ["C", 0.8333, 0.3333, 0.5275], ["C", 0.0, 0.6667, 0.5275], ["C", 0.0, 0.1667, 0.5275], ["Si", 0.1667, 0.5, 0.4863], ["Si", 0.3333, 0.8333, 0.4863], ["Si", 0.1667, 1.0, 0.4863], ["Si", 0.3333, 0.3333, 0.4863], ["Si", 0.5, 0.6667, 0.4863], ["Si", 0.5, 0.1667, 0.4863], ["Si", 0.6667, 0.5, 0.4863], ["Si", 0.8333, 0.8333, 0.4863], ["Si", 0.6667, 1.0, 0.4863], ["Si", 0.8333, 0.3333, 0.4863], ["Si", 0.0, 0.6667, 0.4863], ["Si", 0.0, 0.1667, 0.4863], ["C", 0.1667, 0.6667, 0.4726], ["C", 0.3333, 0.0, 0.4726], ["C", 0.1667, 0.1667, 0.4726], ["C", 0.3333, 0.5, 0.4726], ["C", 0.5, 0.8333, 0.4726], ["C", 0.5, 0.3333, 0.4726], ["C", 0.6667, 0.6667, 0.4726], ["C", 0.8333, 0.0, 0.4726], ["C", 0.6667, 0.1667, 0.4726], ["C", 0.8333, 0.5, 0.4726], ["C", 0.0, 0.8333, 0.4726], ["C", 0.0, 0.3333, 0.4726], ["Si", 0.1667, 0.6667, 0.4316], ["Si", 0.3333, 0.0, 0.4316], ["Si", 0.1667, 0.1667, 0.4316], ["Si", 0.3333, 0.5, 0.4316], ["Si", 0.5, 0.8333, 0.4316], ["Si", 0.5, 0.3333, 0.4316], ["Si", 0.6667, 0.6667, 0.4316], ["Si", 0.8333, 0.0, 0.4316], ["Si", 0.6667, 0.1667, 0.4316], ["Si", 0.8333, 0.5, 0.4316], ["Si", 0.0, 0.8333, 0.4316], ["Si", 0.0, 0.3333, 0.4316], ["C", 1.0, 0.5, 0.418], ["C", 0.1667, 0.8333, 0.418], ["C", 0.0, 0.0, 0.418], ["C", 0.1667, 0.3333, 0.418], ["C", 0.3333, 0.6667, 0.418], ["C", 0.3333, 0.1667, 0.418], ["C", 0.5, 0.5, 0.418], ["C", 0.6667, 0.8333, 0.418], ["C", 0.5, 1.0, 0.418], ["C", 0.6667, 0.3333, 0.418], ["C", 0.8333, 0.6667, 0.418], ["C", 0.8333, 0.1667, 0.418], ["Si", 1.0, 0.5, 0.3769], ["Si", 0.1667, 0.8333, 0.3769], ["Si", 0.0, 0.0, 0.3769], ["Si", 0.1667, 0.3333, 0.3769], ["Si", 0.3333, 0.6667, 0.3769], ["Si", 0.3333, 0.1667, 0.3769], ["Si", 0.5, 0.5, 0.3769], ["Si", 0.6667, 0.8333, 0.3769], ["Si", 0.5, 1.0, 0.3769], ["Si", 0.6667, 0.3333, 0.3769], ["Si", 0.8333, 0.6667, 0.3769], ["Si", 0.8333, 0.1667, 0.3769], ["C", 0.1667, 0.6667, 0.3631], ["C", 0.3333, 0.0, 0.3631], ["C", 0.1667, 0.1667, 0.3631], ["C", 0.3333, 0.5, 0.3631], ["C", 0.5, 0.8333, 0.3631], ["C", 0.5, 0.3333, 0.3631], ["C", 0.6667, 0.6667, 0.3631], ["C", 0.8333, 0.0, 0.3631], ["C", 0.6667, 0.1667, 0.3631], ["C", 0.8333, 0.5, 0.3631], ["C", 0.0, 0.8333, 0.3631], ["C", 0.0, 0.3333, 0.3631], ["H", 0.1667, 0.6667, 0.3399], ["H", 0.3333, 0.0, 0.3399], ["H", 0.1667, 0.1667, 0.3399], ["H", 0.3333, 0.5, 0.3399], ["H", 0.5, 0.8333, 0.3399], ["H", 0.5, 0.3333, 0.3399], ["H", 0.6667, 0.6667, 0.3399], ["H", 0.8333, 0.0, 0.3399], ["H", 0.6667, 0.1667, 0.3399], ["H", 0.8333, 0.5, 0.3399], ["H", 0.0, 0.8333, 0.3399], ["H", 0.0, 0.3333, 0.3399], ["Si", 0.9963, 0.5122, 0.0007], ["Si", 0.1794, 0.8357, 0.0006], ["Si", 0.0041, 0.9921, 0.9992], ["Si", 0.1648, 0.33, 0.0017], ["Si", 0.3231, 0.6561, 0.001], ["Si", 0.3325, 0.1654, 0.9994], ["Si", 0.4934, 0.4947, 0.0018], ["Si", 0.6556, 0.8229, 0.997], ["Si", 0.5066, 0.0033, 0.0001], ["Si", 0.663, 0.3322, 0.9988], ["Si", 0.8227, 0.6609, 0.9996], ["Si", 0.8336, 0.1738, 0.998], ["C", 0.1659, 0.6671, 0.0153], ["C", 0.3391, 0.0042, 0.0137], ["C", 0.164, 0.1618, 0.0137], ["C", 0.3295, 0.4951, 0.0152], ["C", 0.4949, 0.8287, 0.0126], ["C", 0.4966, 0.3307, 0.0139], ["C", 0.6607, 0.664, 0.0136], ["C", 0.8321, 0.9976, 0.0098], ["C", 0.6691, 0.1686, 0.0141], ["C", 0.8266, 0.4993, 0.014], ["C", 0.0003, 0.8259, 0.0126], ["C", 0.9999, 0.3392, 0.0124], ["Si", 0.1665, 0.6669, 0.0555], ["Si", 0.3348, 0.0012, 0.0547], ["Si", 0.1662, 0.1655, 0.0548], ["Si", 0.3328, 0.4993, 0.0556], ["Si", 0.4995, 0.8327, 0.0542], ["Si", 0.4995, 0.3325, 0.0547], ["Si", 0.6658, 0.6666, 0.0547], ["Si", 0.8326, 0.9995, 0.0532], ["Si", 0.6674, 0.1672, 0.0546], ["Si", 0.832, 0.4999, 0.0547], ["Si", 1.0, 0.8316, 0.0543], ["Si", 0.9995, 0.3344, 0.0543], ["C", 0.1667, 0.5, 0.0683], ["C", 0.3333, 0.8333, 0.0683], ["C", 0.1667, 1.0, 0.0683], ["C", 0.3333, 0.3333, 0.0683], ["C", 0.5, 0.6667, 0.0683], ["C", 0.5, 0.1667, 0.0683], ["C", 0.6667, 0.5, 0.0683], ["C", 0.8333, 0.8333, 0.0683], ["C", 0.6667, 1.0, 0.0683], ["C", 0.8333, 0.3333, 0.0683], ["C", 0.0, 0.6667, 0.0683], ["C", 0.0, 0.1667, 0.0683], ["Si", 0.1667, 0.5, 0.1095], ["Si", 0.3333, 0.8333, 0.1095], ["Si", 0.1667, 1.0, 0.1095], ["Si", 0.3333, 0.3333, 0.1095], ["Si", 0.5, 0.6667, 0.1095], ["Si", 0.5, 0.1667, 0.1095], ["Si", 0.6667, 0.5, 0.1095], ["Si", 0.8333, 0.8333, 0.1095], ["Si", 0.6667, 1.0, 0.1095], ["Si", 0.8333, 0.3333, 0.1095], ["Si", 0.0, 0.6667, 0.1095], ["Si", 0.0, 0.1667, 0.1095], ["C", 0.1667, 0.6667, 0.1232], ["C", 0.3333, 0.0, 0.1232], ["C", 0.1667, 0.1667, 0.1232], ["C", 0.3333, 0.5, 0.1232], ["C", 0.5, 0.8333, 0.1232], ["C", 0.5, 0.3333, 0.1232], ["C", 0.6667, 0.6667, 0.1232], ["C", 0.8333, 0.0, 0.1232], ["C", 0.6667, 0.1667, 0.1232], ["C", 0.8333, 0.5, 0.1232], ["C", 0.0, 0.8333, 0.1232], ["C", 0.0, 0.3333, 0.1232], ["Si", 0.1667, 0.6667, 0.1642], ["Si", 0.3333, 0.0, 0.1642], ["Si", 0.1667, 0.1667, 0.1642], ["Si", 0.3333, 0.5, 0.1642], ["Si", 0.5, 0.8333, 0.1642], ["Si", 0.5, 0.3333, 0.1642], ["Si", 0.6667, 0.6667, 0.1642], ["Si", 0.8333, 0.0, 0.1642], ["Si", 0.6667, 0.1667, 0.1642], ["Si", 0.8333, 0.5, 0.1642], ["Si", 0.0, 0.8333, 0.1642], ["Si", 0.0, 0.3333, 0.1642], ["C", 1.0, 0.5, 0.1778], ["C", 0.1667, 0.8333, 0.1778], ["C", 0.0, 0.0, 0.1778], ["C", 0.1667, 0.3333, 0.1778], ["C", 0.3333, 0.6667, 0.1778], ["C", 0.3333, 0.1667, 0.1778], ["C", 0.5, 0.5, 0.1778], ["C", 0.6667, 0.8333, 0.1778], ["C", 0.5, 1.0, 0.1778], ["C", 0.6667, 0.3333, 0.1778], ["C", 0.8333, 0.6667, 0.1778], ["C", 0.8333, 0.1667, 0.1778], ["Si", 1.0, 0.5, 0.219], ["Si", 0.1667, 0.8333, 0.219], ["Si", 0.0, 0.0, 0.219], ["Si", 0.1667, 0.3333, 0.219], ["Si", 0.3333, 0.6667, 0.219], ["Si", 0.3333, 0.1667, 0.219], ["Si", 0.5, 0.5, 0.219], ["Si", 0.6667, 0.8333, 0.219], ["Si", 0.5, 1.0, 0.219], ["Si", 0.6667, 0.3333, 0.219], ["Si", 0.8333, 0.6667, 0.219], ["Si", 0.8333, 0.1667, 0.219], ["C", 0.1667, 0.6667, 0.2327], ["C", 0.3333, 0.0, 0.2327], ["C", 0.1667, 0.1667, 0.2327], ["C", 0.3333, 0.5, 0.2327], ["C", 0.5, 0.8333, 0.2327], ["C", 0.5, 0.3333, 0.2327], ["C", 0.6667, 0.6667, 0.2327], ["C", 0.8333, 0.0, 0.2327], ["C", 0.6667, 0.1667, 0.2327], ["C", 0.8333, 0.5, 0.2327], ["C", 0.0, 0.8333, 0.2327], ["C", 0.0, 0.3333, 0.2327], ["H", 0.1667, 0.6667, 0.256], ["H", 0.3333, 0.0, 0.256], ["H", 0.1667, 0.1667, 0.256], ["H", 0.3333, 0.5, 0.256], ["H", 0.5, 0.8333, 0.256], ["H", 0.5, 0.3333, 0.256], ["H", 0.6667, 0.6667, 0.256], ["H", 0.8333, 0.0, 0.256], ["H", 0.6667, 0.1667, 0.256], ["H", 0.8333, 0.5, 0.256], ["H", 0.0, 0.8333, 0.256], ["H", 0.0, 0.3333, 0.256], ["O", 0.5072, 0.3922, 0.9158], ["O", 0.5146, 0.8454, 0.814], ["Y", 0.0236, 0.656, 0.6642], ["O", 0.4768, 0.008, 0.9098], ["Y", 0.8118, 0.4869, 0.729], ["N", 0.0779, 0.8295, 0.8944], ["Y", 0.9957, 0.5716, 0.8779], ["O", 0.5789, 0.0362, 0.6845], ["N", 0.4463, 0.4722, 0.6965], ["O", 0.1714, 0.6053, 0.9071], ["O", 0.2841, 0.5561, 0.8101], ["Y", 0.6883, 0.9582, 0.7119], ["O", 0.0218, 0.8914, 0.776], ["N", 0.8411, 0.1913, 0.9601], ["Y", 0.2546, 0.7357, 0.8152], ["Y", 0.9623, 0.0571, 0.7991], ["N", 0.1842, 0.8502, 0.6362], ["Y", 0.2609, 0.0342, 0.7752], ["O", 0.1689, 0.1958, 0.6834], ["Y", 0.2368, 0.6479, 0.7308], ["O", 0.3264, 0.0155, 0.6884], ["N", 0.6624, 0.3543, 0.8351], ["Hf", 0.292, 0.3046, 0.7172], ["O", 0.3356, 0.8781, 0.8533], ["O", 0.2795, 0.6715, 0.6855], ["O", 0.3305, 0.1712, 0.6321], ["Hf", 0.1849, 0.0208, 0.659], ["O", 0.8825, 0.0162, 0.6872], ["N", 0.4968, 0.507, 0.7818], ["Hf", 0.6169, 0.6164, 0.9328], ["O", 0.7867, 0.6628, 0.7472], ["Hf", 0.2433, 0.3863, 0.7842], ["Y", 0.5893, 0.4393, 0.8718], ["Hf", 0.2811, 0.5122, 0.8854], ["O", 0.6396, 0.1183, 0.7401], ["O", 0.8556, 0.3335, 0.9064], ["Y", 0.9297, 0.2537, 0.7459], ["N", 0.0147, 0.2837, 0.7901], ["Y", 0.5594, 0.1063, 0.841], ["O", 0.713, 0.7584, 0.6991], ["Y", 0.5598, 0.6158, 0.7355], ["O", 0.7567, 0.6372, 0.8973], ["Y", 0.3878, 0.8725, 0.6589], ["O", 0.2841, 0.8207, 0.7702], ["O", 0.8038, 0.6604, 0.9635], ["Hf", 0.8284, 0.8367, 0.6587], ["O", 0.4721, 0.0919, 0.7975], ["O", 0.5418, 0.0344, 0.6298], ["O", 0.8964, 0.2702, 0.6858], ["Y", 0.0171, 0.7632, 0.9424], ["Y", 0.8892, 0.8504, 0.8717], ["Hf", 0.2989, 0.9605, 0.887], ["N", 0.639, 0.8014, 0.959], ["O", 0.4759, 0.4853, 0.9656], ["Y", 0.8699, 0.6697, 0.7947], ["N", 0.8106, 0.4304, 0.7751], ["N", 0.2026, 0.4102, 0.7404], ["O", 0.6763, 0.8389, 0.6329], ["Y", 0.3241, 0.5188, 0.6594], ["O", 0.4931, 0.7813, 0.7375], ["O", 0.1706, 0.3272, 0.9658], ["Y", 0.536, 0.9436, 0.7727], ["O", 0.529, 0.0095, 0.9647], ["O", 0.3816, 0.1559, 0.8687], ["N", 0.669, 0.3367, 0.6325], ["Y", 0.9273, 0.8787, 0.7284], ["O", 0.8348, 0.9854, 0.8985], ["Y", 0.568, 0.3354, 0.7885], ["O", 0.1587, 0.3388, 0.6324], ["N", 0.463, 0.6354, 0.9096], ["O", 0.2084, 0.8433, 0.9654], ["Y", 0.8978, 0.3765, 0.816], ["Hf", 0.3246, 0.3202, 0.9386], ["Y", 0.5275, 0.6478, 0.8191], ["O", 0.842, 0.1747, 0.6307], ["O", 0.7833, 0.1596, 0.84], ["Hf", 0.9949, 0.1872, 0.6605], ["O", 0.0118, 0.8528, 0.6848], ["Hf", 0.71, 0.2155, 0.6587], ["O", 0.3537, 0.6887, 0.6299], ["Y", 0.6154, 0.4659, 0.661], ["O", 0.3204, 0.1694, 0.9637], ["N", 0.6591, 0.3308, 0.6938], ["Y", 0.2413, 0.2234, 0.8489], ["Y", 0.4308, 0.7984, 0.9375], ["O", 0.0124, 0.9706, 0.9633], ["O", 0.2954, 0.6282, 0.9663], ["N", 0.6561, 0.3277, 0.9625], ["Y", 0.0499, 0.4113, 0.9406], ["O", 0.4066, 0.4659, 0.8545], ["N", 0.2257, 0.1938, 0.8015], ["Y", 0.928, 0.2009, 0.8761], ["O", 0.0121, 0.5059, 0.6324], ["O", 0.0117, 0.0703, 0.8495], ["Hf", 0.6689, 0.1939, 0.938], ["O", 0.0263, 0.6068, 0.7145], ["O", 0.9962, 0.5465, 0.9655], ["Hf", 0.5065, 0.1509, 0.7128], ["O", 0.7745, 0.7482, 0.8287], ["N", 0.0006, 0.0132, 0.6354], ["O", 0.4813, 0.5028, 0.6309], ["N", 0.8433, 0.0161, 0.752], ["O", 0.0721, 0.4343, 0.8585], ["N", 0.8278, 0.6624, 0.6386], ["Y", 0.8424, 0.9951, 0.9445], ["N", 0.3837, 0.2024, 0.7412], ["O", 0.0132, 0.6308, 0.8273], ["N", 0.1815, 0.3168, 0.9046]]}, "structure_after_r2scan": {"lattice_angstrom": [[9.228, 5.328, 0.0], [-9.228, 5.328, 0.0], [0.0, 0.0, 45.993]], "sites_fractional": [["Si", 0.0025, 0.5015, 0.5967], ["Si", 0.1712, 0.836, 0.598], ["Si", 0.0011, 0.0019, 0.5972], ["Si", 0.1656, 0.3346, 0.5953], ["Si", 0.3374, 0.6719, 0.5947], ["Si", 0.3357, 0.1692, 0.5961], ["Si", 0.4973, 0.5009, 0.5952], ["Si", 0.6683, 0.8345, 0.5969], ["Si", 0.5095, 0.0091, 0.5946], ["Si", 0.6694, 0.336, 0.5958], ["Si", 0.8332, 0.6638, 0.5996], ["Si", 0.8352, 0.1686, 0.594], ["C", 0.1687, 0.6694, 0.5828], ["C", 0.3368, 0.0025, 0.5828], ["C", 0.1675, 0.1682, 0.5827], ["C", 0.332, 0.5015, 0.5819], ["C", 0.5047, 0.8379, 0.5822], ["C", 0.5008, 0.3355, 0.5824], ["C", 0.6681, 0.6672, 0.5836], ["C", 0.8345, 0.0004, 0.5826], ["C", 0.6719, 0.172, 0.5808], ["C", 0.8366, 0.5031, 0.5829], ["C", 0.001, 0.8335, 0.5845], ["C", 0.0013, 0.3353, 0.5819], ["Si", 0.1666, 0.6674, 0.5415], ["Si", 0.3335, 0.0, 0.5415], ["Si", 0.1665, 0.1666, 0.5414], ["Si", 0.3327, 0.4999, 0.5409], ["Si", 0.5012, 0.8342, 0.5411], ["Si", 0.5, 0.3336, 0.5413], ["Si", 0.6675, 0.6667, 0.5418], ["Si", 0.8334, 0.9995, 0.5413], ["Si", 0.6676, 0.1677, 0.5405], ["Si", 0.834, 0.5012, 0.5417], ["Si", 0.9998, 0.8327, 0.5423], ["Si", 0.0001, 0.3339, 0.5409], ["C", 0.1667, 0.5, 0.5275], ["C", 0.3333, 0.8333, 0.5275], ["C", 0.1667, 1.0, 0.5275], ["C", 0.3333, 0.3333, 0.5275], ["C", 0.5, 0.6667, 0.5275], ["C", 0.5, 0.1667, 0.5275], ["C", 0.6667, 0.5, 0.5275], ["C", 0.8333, 0.8333, 0.5275], ["C", 0.6667, 1.0, 0.5275], ["C", 0.8333, 0.3333, 0.5275], ["C", 0.0, 0.6667, 0.5275], ["C", 0.0, 0.1667, 0.5275], ["Si", 0.1667, 0.5, 0.4863], ["Si", 0.3333, 0.8333, 0.4863], ["Si", 0.1667, 1.0, 0.4863], ["Si", 0.3333, 0.3333, 0.4863], ["Si", 0.5, 0.6667, 0.4863], ["Si", 0.5, 0.1667, 0.4863], ["Si", 0.6667, 0.5, 0.4863], ["Si", 0.8333, 0.8333, 0.4863], ["Si", 0.6667, 1.0, 0.4863], ["Si", 0.8333, 0.3333, 0.4863], ["Si", 0.0, 0.6667, 0.4863], ["Si", 0.0, 0.1667, 0.4863], ["C", 0.1667, 0.6667, 0.4726], ["C", 0.3333, 0.0, 0.4726], ["C", 0.1667, 0.1667, 0.4726], ["C", 0.3333, 0.5, 0.4726], ["C", 0.5, 0.8333, 0.4726], ["C", 0.5, 0.3333, 0.4726], ["C", 0.6667, 0.6667, 0.4726], ["C", 0.8333, 0.0, 0.4726], ["C", 0.6667, 0.1667, 0.4726], ["C", 0.8333, 0.5, 0.4726], ["C", 0.0, 0.8333, 0.4726], ["C", 0.0, 0.3333, 0.4726], ["Si", 0.1667, 0.6667, 0.4316], ["Si", 0.3333, 0.0, 0.4316], ["Si", 0.1667, 0.1667, 0.4316], ["Si", 0.3333, 0.5, 0.4316], ["Si", 0.5, 0.8333, 0.4316], ["Si", 0.5, 0.3333, 0.4316], ["Si", 0.6667, 0.6667, 0.4316], ["Si", 0.8333, 0.0, 0.4316], ["Si", 0.6667, 0.1667, 0.4316], ["Si", 0.8333, 0.5, 0.4316], ["Si", 0.0, 0.8333, 0.4316], ["Si", 0.0, 0.3333, 0.4316], ["C", 1.0, 0.5, 0.418], ["C", 0.1667, 0.8333, 0.418], ["C", 0.0, 0.0, 0.418], ["C", 0.1667, 0.3333, 0.418], ["C", 0.3333, 0.6667, 0.418], ["C", 0.3333, 0.1667, 0.418], ["C", 0.5, 0.5, 0.418], ["C", 0.6667, 0.8333, 0.418], ["C", 0.5, 1.0, 0.418], ["C", 0.6667, 0.3333, 0.418], ["C", 0.8333, 0.6667, 0.418], ["C", 0.8333, 0.1667, 0.418], ["Si", 1.0, 0.5, 0.3769], ["Si", 0.1667, 0.8333, 0.3769], ["Si", 0.0, 0.0, 0.3769], ["Si", 0.1667, 0.3333, 0.3769], ["Si", 0.3333, 0.6667, 0.3769], ["Si", 0.3333, 0.1667, 0.3769], ["Si", 0.5, 0.5, 0.3769], ["Si", 0.6667, 0.8333, 0.3769], ["Si", 0.5, 1.0, 0.3769], ["Si", 0.6667, 0.3333, 0.3769], ["Si", 0.8333, 0.6667, 0.3769], ["Si", 0.8333, 0.1667, 0.3769], ["C", 0.1667, 0.6667, 0.3631], ["C", 0.3333, 0.0, 0.3631], ["C", 0.1667, 0.1667, 0.3631], ["C", 0.3333, 0.5, 0.3631], ["C", 0.5, 0.8333, 0.3631], ["C", 0.5, 0.3333, 0.3631], ["C", 0.6667, 0.6667, 0.3631], ["C", 0.8333, 0.0, 0.3631], ["C", 0.6667, 0.1667, 0.3631], ["C", 0.8333, 0.5, 0.3631], ["C", 0.0, 0.8333, 0.3631], ["C", 0.0, 0.3333, 0.3631], ["H", 0.1667, 0.6667, 0.3399], ["H", 0.3333, 0.0, 0.3399], ["H", 0.1667, 0.1667, 0.3399], ["H", 0.3333, 0.5, 0.3399], ["H", 0.5, 0.8333, 0.3399], ["H", 0.5, 0.3333, 0.3399], ["H", 0.6667, 0.6667, 0.3399], ["H", 0.8333, 0.0, 0.3399], ["H", 0.6667, 0.1667, 0.3399], ["H", 0.8333, 0.5, 0.3399], ["H", 0.0, 0.8333, 0.3399], ["H", 0.0, 0.3333, 0.3399], ["Si", 0.9958, 0.5105, 0.0006], ["Si", 0.1779, 0.8343, 0.0003], ["Si", 0.0036, 0.991, 0.9991], ["Si", 0.1652, 0.3289, 0.001], ["Si", 0.3227, 0.6555, 0.0009], ["Si", 0.3317, 0.1649, 0.9988], ["Si", 0.4927, 0.4928, 0.0014], ["Si", 0.656, 0.8225, 0.9971], ["Si", 0.5049, 0.0027, 0.9995], ["Si", 0.663, 0.3319, 0.9983], ["Si", 0.8225, 0.6601, 0.0003], ["Si", 0.8324, 0.1723, 0.9978], ["C", 0.1654, 0.6662, 0.0152], ["C", 0.3381, 0.0036, 0.0133], ["C", 0.1636, 0.1612, 0.0134], ["C", 0.3294, 0.4942, 0.0148], ["C", 0.4947, 0.8288, 0.0123], ["C", 0.4964, 0.3297, 0.0135], ["C", 0.6594, 0.6627, 0.0137], ["C", 0.8319, 0.9968, 0.0097], ["C", 0.6679, 0.1675, 0.0137], ["C", 0.8264, 0.498, 0.0141], ["C", 0.9998, 0.8255, 0.0128], ["C", 0.0, 0.3378, 0.012], ["Si", 0.1664, 0.6667, 0.0553], ["Si", 0.3346, 0.0011, 0.0545], ["Si", 0.1663, 0.1654, 0.0546], ["Si", 0.3326, 0.4988, 0.0553], ["Si", 0.4993, 0.8326, 0.0541], ["Si", 0.4994, 0.3322, 0.0545], ["Si", 0.6651, 0.666, 0.0547], ["Si", 0.8326, 0.9993, 0.0532], ["Si", 0.667, 0.167, 0.0544], ["Si", 0.8318, 0.4994, 0.0548], ["Si", 0.0, 0.8314, 0.0543], ["Si", 0.9998, 0.3343, 0.0542], ["C", 0.1667, 0.5, 0.0683], ["C", 0.3333, 0.8333, 0.0683], ["C", 0.1667, 1.0, 0.0683], ["C", 0.3333, 0.3333, 0.0683], ["C", 0.5, 0.6667, 0.0683], ["C", 0.5, 0.1667, 0.0683], ["C", 0.6667, 0.5, 0.0683], ["C", 0.8333, 0.8333, 0.0683], ["C", 0.6667, 1.0, 0.0683], ["C", 0.8333, 0.3333, 0.0683], ["C", 0.0, 0.6667, 0.0683], ["C", 0.0, 0.1667, 0.0683], ["Si", 0.1667, 0.5, 0.1095], ["Si", 0.3333, 0.8333, 0.1095], ["Si", 0.1667, 1.0, 0.1095], ["Si", 0.3333, 0.3333, 0.1095], ["Si", 0.5, 0.6667, 0.1095], ["Si", 0.5, 0.1667, 0.1095], ["Si", 0.6667, 0.5, 0.1095], ["Si", 0.8333, 0.8333, 0.1095], ["Si", 0.6667, 1.0, 0.1095], ["Si", 0.8333, 0.3333, 0.1095], ["Si", 0.0, 0.6667, 0.1095], ["Si", 0.0, 0.1667, 0.1095], ["C", 0.1667, 0.6667, 0.1232], ["C", 0.3333, 0.0, 0.1232], ["C", 0.1667, 0.1667, 0.1232], ["C", 0.3333, 0.5, 0.1232], ["C", 0.5, 0.8333, 0.1232], ["C", 0.5, 0.3333, 0.1232], ["C", 0.6667, 0.6667, 0.1232], ["C", 0.8333, 0.0, 0.1232], ["C", 0.6667, 0.1667, 0.1232], ["C", 0.8333, 0.5, 0.1232], ["C", 0.0, 0.8333, 0.1232], ["C", 0.0, 0.3333, 0.1232], ["Si", 0.1667, 0.6667, 0.1642], ["Si", 0.3333, 0.0, 0.1642], ["Si", 0.1667, 0.1667, 0.1642], ["Si", 0.3333, 0.5, 0.1642], ["Si", 0.5, 0.8333, 0.1642], ["Si", 0.5, 0.3333, 0.1642], ["Si", 0.6667, 0.6667, 0.1642], ["Si", 0.8333, 0.0, 0.1642], ["Si", 0.6667, 0.1667, 0.1642], ["Si", 0.8333, 0.5, 0.1642], ["Si", 0.0, 0.8333, 0.1642], ["Si", 0.0, 0.3333, 0.1642], ["C", 1.0, 0.5, 0.1778], ["C", 0.1667, 0.8333, 0.1778], ["C", 0.0, 0.0, 0.1778], ["C", 0.1667, 0.3333, 0.1778], ["C", 0.3333, 0.6667, 0.1778], ["C", 0.3333, 0.1667, 0.1778], ["C", 0.5, 0.5, 0.1778], ["C", 0.6667, 0.8333, 0.1778], ["C", 0.5, 1.0, 0.1778], ["C", 0.6667, 0.3333, 0.1778], ["C", 0.8333, 0.6667, 0.1778], ["C", 0.8333, 0.1667, 0.1778], ["Si", 1.0, 0.5, 0.219], ["Si", 0.1667, 0.8333, 0.219], ["Si", 0.0, 0.0, 0.219], ["Si", 0.1667, 0.3333, 0.219], ["Si", 0.3333, 0.6667, 0.219], ["Si", 0.3333, 0.1667, 0.219], ["Si", 0.5, 0.5, 0.219], ["Si", 0.6667, 0.8333, 0.219], ["Si", 0.5, 1.0, 0.219], ["Si", 0.6667, 0.3333, 0.219], ["Si", 0.8333, 0.6667, 0.219], ["Si", 0.8333, 0.1667, 0.219], ["C", 0.1667, 0.6667, 0.2327], ["C", 0.3333, 0.0, 0.2327], ["C", 0.1667, 0.1667, 0.2327], ["C", 0.3333, 0.5, 0.2327], ["C", 0.5, 0.8333, 0.2327], ["C", 0.5, 0.3333, 0.2327], ["C", 0.6667, 0.6667, 0.2327], ["C", 0.8333, 0.0, 0.2327], ["C", 0.6667, 0.1667, 0.2327], ["C", 0.8333, 0.5, 0.2327], ["C", 0.0, 0.8333, 0.2327], ["C", 0.0, 0.3333, 0.2327], ["H", 0.1667, 0.6667, 0.256], ["H", 0.3333, 0.0, 0.256], ["H", 0.1667, 0.1667, 0.256], ["H", 0.3333, 0.5, 0.256], ["H", 0.5, 0.8333, 0.256], ["H", 0.5, 0.3333, 0.256], ["H", 0.6667, 0.6667, 0.256], ["H", 0.8333, 0.0, 0.256], ["H", 0.6667, 0.1667, 0.256], ["H", 0.8333, 0.5, 0.256], ["H", 0.0, 0.8333, 0.256], ["H", 0.0, 0.3333, 0.256], ["O", 0.499, 0.3826, 0.9109], ["O", 0.5061, 0.8606, 0.8159], ["Y", 0.0215, 0.6461, 0.6648], ["O", 0.4755, 0.9994, 0.9059], ["Y", 0.7974, 0.4788, 0.7319], ["N", 0.0704, 0.8088, 0.8941], ["Y", 0.9858, 0.5597, 0.8793], ["O", 0.5752, 0.0279, 0.6849], ["N", 0.4531, 0.4706, 0.6966], ["O", 0.1594, 0.5954, 0.909], ["O", 0.2787, 0.5726, 0.8041], ["Y", 0.6975, 0.9653, 0.7125], ["O", 0.0149, 0.8914, 0.7796], ["N", 0.8369, 0.188, 0.9597], ["Y", 0.2345, 0.7337, 0.8157], ["Y", 0.9688, 0.0743, 0.7989], ["N", 0.1818, 0.8441, 0.6362], ["Y", 0.2559, 0.0341, 0.7766], ["O", 0.1765, 0.2069, 0.682], ["Y", 0.2359, 0.6474, 0.7316], ["O", 0.3255, 0.0136, 0.6881], ["N", 0.621, 0.3406, 0.8396], ["Hf", 0.2983, 0.3019, 0.7166], ["O", 0.2934, 0.7438, 0.8616], ["O", 0.2658, 0.6628, 0.6856], ["O", 0.327, 0.1637, 0.6318], ["Hf", 0.1843, 0.0144, 0.6587], ["O", 0.8937, 0.0126, 0.6879], ["N", 0.5012, 0.5204, 0.7825], ["Hf", 0.6201, 0.6191, 0.9346], ["O", 0.7869, 0.6665, 0.7472], ["Hf", 0.245, 0.3933, 0.7837], ["Y", 0.6005, 0.4916, 0.8701], ["Hf", 0.2807, 0.5273, 0.8843], ["O", 0.6415, 0.1173, 0.7405], ["O", 0.8554, 0.3261, 0.9056], ["Y", 0.9474, 0.2622, 0.7416], ["N", 0.0169, 0.2962, 0.7875], ["Y", 0.5602, 0.1092, 0.8424], ["O", 0.7126, 0.7615, 0.6995], ["Y", 0.5602, 0.6207, 0.7353], ["O", 0.7685, 0.6489, 0.9016], ["Y", 0.3854, 0.8649, 0.6591], ["O", 0.278, 0.8253, 0.7691], ["O", 0.802, 0.6588, 0.9644], ["Hf", 0.8265, 0.831, 0.6591], ["O", 0.4664, 0.0927, 0.7982], ["O", 0.5377, 0.0286, 0.63], ["O", 0.8891, 0.2536, 0.6866], ["Y", 0.0112, 0.7546, 0.9426], ["Y", 0.8983, 0.8526, 0.8728], ["Hf", 0.2845, 0.8954, 0.8848], ["N", 0.6405, 0.8011, 0.9588], ["O", 0.4761, 0.4806, 0.9649], ["Y", 0.8468, 0.6638, 0.7962], ["N", 0.7857, 0.434, 0.7786], ["N", 0.2111, 0.4089, 0.7392], ["O", 0.6778, 0.8358, 0.6331], ["Y", 0.3202, 0.5096, 0.6595], ["O", 0.495, 0.7863, 0.7376], ["O", 0.1715, 0.324, 0.9648], ["Y", 0.5229, 0.945, 0.7732], ["O", 0.5273, 0.01, 0.9638], ["O", 0.3197, 0.0414, 0.8555], ["N", 0.6682, 0.331, 0.6324], ["Y", 0.932, 0.8787, 0.7286], ["O", 0.8463, 0.9892, 0.8984], ["Y", 0.5479, 0.3341, 0.792], ["O", 0.1562, 0.3349, 0.6318], ["N", 0.4647, 0.6323, 0.909], ["O", 0.2042, 0.8401, 0.9652], ["Y", 0.8976, 0.3771, 0.8149], ["Hf", 0.3262, 0.3194, 0.9368], ["Y", 0.5108, 0.6571, 0.8197], ["O", 0.8404, 0.1715, 0.6306], ["O", 0.7878, 0.1622, 0.8374], ["Hf", 0.9942, 0.1805, 0.6599], ["O", 0.0112, 0.8418, 0.6851], ["Hf", 0.7042, 0.2055, 0.6582], ["O", 0.3518, 0.6818, 0.6303], ["Y", 0.6158, 0.4608, 0.6604], ["O", 0.322, 0.1714, 0.9629], ["N", 0.6561, 0.324, 0.6939], ["Y", 0.2537, 0.2116, 0.8504], ["Y", 0.4366, 0.7972, 0.9381], ["O", 0.0109, 0.968, 0.9632], ["O", 0.2983, 0.6288, 0.9662], ["N", 0.6579, 0.3292, 0.9617], ["Y", 0.0469, 0.4051, 0.9409], ["O", 0.3917, 0.4705, 0.8519], ["N", 0.2322, 0.2066, 0.8018], ["Y", 0.9359, 0.2035, 0.8752], ["O", 0.01, 0.5024, 0.6322], ["O", 0.0188, 0.0693, 0.8484], ["Hf", 0.667, 0.194, 0.9374], ["O", 0.0135, 0.5734, 0.7183], ["O", 0.994, 0.5415, 0.9654], ["Hf", 0.5065, 0.1448, 0.7133], ["O", 0.7368, 0.7052, 0.8369], ["N", 0.9983, 0.008, 0.6355], ["O", 0.4792, 0.4974, 0.631], ["N", 0.8633, 0.0285, 0.7505], ["O", 0.0579, 0.4304, 0.8563], ["N", 0.8283, 0.6587, 0.6385], ["Y", 0.8455, 0.9967, 0.9443], ["N", 0.383, 0.1976, 0.7417], ["O", 0.9967, 0.6293, 0.8261], ["N", 0.1827, 0.3204, 0.9017]]}, "definitions": "The barrier for holes is the channel's valence edge less the insulator's, and that for electrons is the insulator's conduction edge less the channel's. By our own rule, the glass's valence edge passes over one filled level for every 20 anions, which in oxides usually puts it 0.2 to 0.7 eV under the highest, and with nitrogen can put it further. Its conduction edge passes over up to as many empty levels that are spread over fewer than ten atoms.", "run_times": ["r²SCAN and HSE06 on the channel's crystal (8 atoms): 8 s on 16 vCPUs (Intel Xeon).", "melt, quench and vibrations of the glass with PET-MAD, 6 runs (97 atoms): 1,109 to 1,842 s each on 4 vCPUs (AMD EPYC).", "r²SCAN relaxation of the glass in the DFT code, 6 runs (97 atoms): 119 to 697 s each on 16 vCPUs (AMD EPYC, Intel Xeon).", "levels of the glass in the DFT code, once with HSE06 and twice with dielectric-dependent PBE0, 6 runs (97 atoms): 278 to 493 s each on 16 vCPUs (AMD EPYC, Intel Xeon).", "melt and quench of the insulator on the channel with PET-MAD, 10 runs (276 atoms): 1,181 to 1,949 s each on 16 vCPUs (AMD EPYC).", "r²SCAN relaxation of the stack in the DFT code, 10 runs (372 atoms): 397 to 1,478 s each on 16 vCPUs (AMD EPYC, Intel Xeon)."]}